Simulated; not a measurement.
{"formula": "LaNi2Cu9", "space_group": "I4_1/amd", "property": "orbital make-up of the electronic states", "method": {"name": "r²SCAN, with Löwdin's projections of the states", "program": "our DFT code", "known_error": "In our tests on 61 crystals, our DFT code and VASP agreed within 0.05 eV on a centre and 1 point on a share nine times in ten, but another choice of orbitals often changes a share by 10 to 60% of itself, and typically moves a centre by 0.1 eV, or by 0.3 for an early metal's d and 0.7 for a metal's p."}, "notes": ["Our DFT code projects the states on free atoms' orbitals, made orthogonal by Löwdin's method, and our own script averages over energy, so counts and shares are approximate.", "A shell's centre is the mean energy of the middle 80% of its filled states, over all its element's atoms, and its marks are the means around their 10% and 90% points. Its count includes its share of the bonds, so a formally empty shell has one too.", "Energies are from the Fermi level, and states are counted down to −12 eV, or −17 for La 5d. A shell may have gaps between its marks, so its centre is a mean and needn't be a level. Weight in a distant band can pull a mark far out, and the centre too.", "Densities of states are of both spins, and are converged to about 5%, except beside narrow peaks and in dips. Those at the Fermi level are averaged over about 0.1 eV, so beside a steep edge they take in its tail.", "The rest of the states lies in shells that aren't named, such as most elements' outer s, or in no orbital, as between the atoms. Most metals' empty p shells aren't projected on, so their neighbours' counts and shares take in part of that weight.", "The d shell of La is wide enough to take in part of the neighbours' states, so its weight in the filled states and at the Fermi level can be too high.", "The f shell of La is empty in the free atom, so its count is mixed in from other states, and its weight in the filled states and at the Fermi level depends much on the projection."], "values": {"filled_shells": {"La 5d": {"electrons_per_atom": 2.4, "centre_eV": -2.96, "lower_mark_eV": -5.6, "upper_mark_eV": -0.4}, "La 4f": {"electrons_per_atom": 0.2, "centre_eV": -2.43, "lower_mark_eV": -4.4, "upper_mark_eV": -0.4}, "Ni 3d": {"electrons_per_atom": 9.0, "centre_eV": -1.53, "lower_mark_eV": -3.8, "upper_mark_eV": -0.6}, "Cu 3d": {"electrons_per_atom": 9.8, "centre_eV": -3.09, "lower_mark_eV": -4.4, "upper_mark_eV": -1.8}}, "states_at_the_fermi_level_per_eV_per_atom": 0.48, "mean_states_per_eV_per_atom_in_ranges_from_the_fermi_level": {"−1.5 to 0 eV": 1.14, "−0.3 to 0 eV": 0.5, "0 to 0.3 eV": 0.47, "0 to 1.5 eV": 0.45}, "shares_at_the_fermi_level_percent": {"Ni 3d": 23, "Cu 3d": 21, "La 5d": 15, "La 4f": 1, "the rest": 39}, "states_at_the_fermi_level_per_eV_per_atom_of_its_element": {"La 5d": 0.87, "La 4f": 0.06, "Ni 3d": 0.67, "Cu 3d": 0.13}}, "structure": {"origin_choice": 2, "cell": {"a": 9.97, "c": 6.451}, "sites": [["La", "4a", 0, 0.75, 0.125], ["Ni", "8d", 0, 0, 0.5], ["Cu", "4b", 0, 0.25, 0.375], ["Cu", "32i", 0.1244, 0.0446, 0.1886]], "relaxed_in": "r²SCAN", "starting_structure": "a calculated one from the Alexandria database"}, "ground_state": {"method": "r²SCAN", "program": "our DFT code", "energy_above_hull_meV_per_atom": 49, "magnetic_order": "none"}, "notes_on_the_results": {"notes": ["Within 1.5 eV of the Fermi level the density of states, per eV and atom and averaged over about 0.1 eV, is highest (2.28) at −0.95 eV. It stays above half of that from −1.38 to −0.78 eV. Within 1.5 eV of the Fermi level it is lowest (0.40) at +0.40 eV."]}, "run_times": {"this_property": ["Our DFT code, r²SCAN single point with density of states (24 atoms, 7×7×7 k-mesh, 12×12×12 k-mesh for the density of states): 4.8 min on 16 vCPUs (Intel Xeon)."]}}